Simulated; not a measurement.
{"series": "The step along [1-210] (that of faces tilted towards (10-10)) between (10-11) terraces, on the (40-43) faces of hcp crystals", "what_changes": "the crystal", "about": "These values are gathered from the members' own records, and the series may have further members that aren't given here. A pair of members is compared in the methods that have both. The methods disagree on it if two put it in opposite orders, each by more than any stated margin, and it's otherwise too close to tell if one is within that margin. Signs are counted likewise. A percentage is null where the mean size is within the margin. Agreement between methods doesn't show that they're right.", "quantities": [{"quantity": "the step's energy, in meV/Å, with its lowest ending", "methods_and_checks": [{"for": ["Co"], "about": "Single points in VASP on PBEsol's structures, each stretched to the method's own bulk lattice, at 0 K and with no reconstruction. The slabs are about 18 Å thick, with 0.3 eV of smearing. The method missed our check against 13 measured step energies: r²SCAN+rVV10 was within 20% on Cu, Ag, Pt and Pb, but far off on TiN(111) and Nb(110). Its dipoles were 28% and 76% under two measured ones. For cobalt, r²SCAN+rVV10 may be unreliable. Unlike PBEsol, RPBE and the LDA, it puts the fcc crystal below the hcp one in our runs, and its energies of steps on fcc Co(100) are 53 to 71% above PBEsol's."}, {"for": ["Ru"], "about": "Single points in VASP on PBEsol's structures, each stretched to the method's own bulk lattice, at 0 K and with no reconstruction. The slabs are about 18 Å thick, with 0.3 eV of smearing. The method missed our check against 13 measured step energies: r²SCAN+rVV10 was within 20% on Cu, Ag, Pt and Pb, but far off on TiN(111) and Nb(110). Its dipoles were 28% and 76% under two measured ones."}], "members": [{"member": "Co", "note": "Of the first ending: The single points leave forces of up to 0.49 eV/Å in r²SCAN+rVV10, so relaxing further in that method would change the energy more than usual.", "r²SCAN+rVV10": 45.7, "PBEsol": 42.1, "RPBE": 26.5, "LDA": 49.3}, {"member": "Ru", "r²SCAN+rVV10": 114.2, "PBEsol": 110.8, "RPBE": 88.8, "LDA": 115.7}], "agreement": {"margin": 3.0, "all methods": {"on_each_member's_sign": {"agree": 2, "disagree": 0}, "on_each_pair's_order": {"agree": 1, "disagree": 0}}, "PBEsol against r²SCAN+rVV10": {"on_each_member's_sign": {"agree": 2, "disagree": 0}, "on_each_pair's_order": {"agree": 1, "disagree": 0}, "mean_difference": -3.5, "mean_absolute_difference_as_percent_of_the_mean_size": 4.4, "mean_absolute_difference_in_changes_between_members_as_percent_of_their_mean_size": 0.3}, "RPBE against r²SCAN+rVV10": {"on_each_member's_sign": {"agree": 2, "disagree": 0}, "on_each_pair's_order": {"agree": 1, "disagree": 0}, "mean_difference": -22.3, "mean_absolute_difference_as_percent_of_the_mean_size": 27.9, "mean_absolute_difference_in_changes_between_members_as_percent_of_their_mean_size": 9.1}, "LDA against r²SCAN+rVV10": {"on_each_member's_sign": {"agree": 2, "disagree": 0}, "on_each_pair's_order": {"agree": 1, "disagree": 0}, "mean_difference": 2.55, "mean_absolute_difference_as_percent_of_the_mean_size": 3.2, "mean_absolute_difference_in_changes_between_members_as_percent_of_their_mean_size": 3.1}}}, {"quantity": "the step's dipole, in debye for each period, with its lowest ending", "methods_and_checks": [{"for": ["Co"], "about": "Single points in VASP on PBEsol's structures, each stretched to the method's own bulk lattice, at 0 K and with no reconstruction. The slabs are about 18 Å thick, with 0.3 eV of smearing. The method missed our check against 13 measured step energies: r²SCAN+rVV10 was within 20% on Cu, Ag, Pt and Pb, but far off on TiN(111) and Nb(110). Its dipoles were 28% and 76% under two measured ones. For cobalt, r²SCAN+rVV10 may be unreliable. Unlike PBEsol, RPBE and the LDA, it puts the fcc crystal below the hcp one in our runs, and its energies of steps on fcc Co(100) are 53 to 71% above PBEsol's."}, {"for": ["Ru"], "about": "Single points in VASP on PBEsol's structures, each stretched to the method's own bulk lattice, at 0 K and with no reconstruction. The slabs are about 18 Å thick, with 0.3 eV of smearing. The method missed our check against 13 measured step energies: r²SCAN+rVV10 was within 20% on Cu, Ag, Pt and Pb, but far off on TiN(111) and Nb(110). Its dipoles were 28% and 76% under two measured ones."}], "members": [{"member": "Co", "note": "Of the first ending: The single points leave forces of up to 0.49 eV/Å in r²SCAN+rVV10, so relaxing further in that method would change the energy more than usual.", "r²SCAN+rVV10": -0.011, "PBEsol": 0.033, "RPBE": 0.021, "LDA": 0.037}, {"member": "Ru", "r²SCAN+rVV10": 0.067, "PBEsol": 0.06, "RPBE": 0.053, "LDA": 0.058}], "agreement": {"margin": 0.02, "all methods": {"on_each_member's_sign": {"agree": 1, "disagree": 0, "too_close_to_tell": 1}, "on_each_pair's_order": {"agree": 1, "disagree": 0}}, "PBEsol against r²SCAN+rVV10": {"on_each_member's_sign": {"agree": 1, "disagree": 0, "too_close_to_tell": 1}, "on_each_pair's_order": {"agree": 1, "disagree": 0}, "mean_difference": 0.0185, "mean_absolute_difference_as_percent_of_the_mean_size": 65.4, "mean_absolute_difference_in_changes_between_members_as_percent_of_their_mean_size": 65.4}, "RPBE against r²SCAN+rVV10": {"on_each_member's_sign": {"agree": 1, "disagree": 0, "too_close_to_tell": 1}, "on_each_pair's_order": {"agree": 1, "disagree": 0}, "mean_difference": 0.009, "mean_absolute_difference_as_percent_of_the_mean_size": 59.0, "mean_absolute_difference_in_changes_between_members_as_percent_of_their_mean_size": 59.0}, "LDA against r²SCAN+rVV10": {"on_each_member's_sign": {"agree": 1, "disagree": 0, "too_close_to_tell": 1}, "on_each_pair's_order": {"agree": 1, "disagree": 0}, "mean_difference": 0.0195, "mean_absolute_difference_as_percent_of_the_mean_size": 73.1, "mean_absolute_difference_in_changes_between_members_as_percent_of_their_mean_size": 73.1}}}]}